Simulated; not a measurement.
{"series": "A molecule breaks one of a surface atom's bonds (the etchant: HCl; the proton's relay: none; the atom's end groups: I; the atom's bonds to the solid: 3; the kind of bond: one to the solid)", "what_changes": "the surface and its site", "about": "These values are gathered from the members' own records, and the series may have further members that aren't given here. A pair of members is compared in the methods that have both. The methods disagree on it if two put it in opposite orders, each by more than any stated margin, and it's otherwise too close to tell if one is within that margin. Signs are counted likewise. A percentage is null where the mean size is within the margin. Agreement between methods doesn't show that they're right.", "quantities": [{"quantity": "the barrier from the lowest earlier minimum on the surface to the saddle, in eV", "methods_and_checks": ["Plane-wave PAW DFT on slabs in VASP 6.6.1, with no zero-point terms. A learned potential proposed the structures, r²SCAN+rVV10 converged them, and any other method is a single point on those. Where 17 saddles from the same search were set against experiments, mostly for small molecules on silicon and metals, r²SCAN+rVV10's energy from the gas was off by 0.38 eV on average (70% of their mean size), and too low in 16. Against seven measured activation energies of eliminations from silanes, halodisilanes and germanes in the gas, r²SCAN+rVV10 with zero-point terms was off by 0.18 eV on average (8%), and missed our mark on the changes between like reactions (0.28 eV off, or about 100% of their mean size). On those molecules ωB97M-V (7%) and CCSD(T) (5%) met our marks. The highest step of one atom's removal didn't predict the measured activation energies of eight whole etches of Si and SiO₂, and missed our mark. Three of those, all by halogens or their atoms, had a stage for which no path to a stable product was found, and the other five were off by 0.8 eV on average (about 80%). These checks, and any counts of repeated searches, are from calculations in our DFT code, another code. The quickest 26 of 28 steps that were searched afresh in both codes had the same sort of outcome, though in one a search found only a part of the path. Their r²SCAN+rVV10 barriers and other energies differed by a mean 0.018 eV (under 2%), and by at most 0.05 eV but for two reaction energies (0.13 and 0.28 eV), whose searches probably found different products. The other 2 weren't compared. RPBE has no dispersion term, so can put a state that dispersion binds, as it does a large adsorbed molecule, far too high. The methods' agreement is therefore also counted without it."], "members": [{"member": "Ge(100)-(2×1), with one I on each dimer atom; site 1; (*Ge)₂(*GeI)GeI; bond to *GeI (a dimer bond)", "r²SCAN+rVV10": 2.23, "HSE06-D3(BJ)": 2.32, "rev-vdW-DF2": 1.9, "RPBE": 2.77}, {"member": "Si(100)-(2×1), with one I on each dimer atom; site 1; (*Si)₂(*SiI)SiI; bond to *SiI (a dimer bond)", "note": "Its own record lists a doubt. Its layer is crowded, and the value includes that strain or its relief.", "r²SCAN+rVV10": 2.63, "HSE06-D3(BJ)": 2.64, "rev-vdW-DF2": 2.31, "RPBE": 3.2}], "agreement": {"margin": 0.03, "all methods but RPBE": {"on_each_member's_sign": {"agree": 2, "disagree": 0}, "on_each_pair's_order": {"agree": 1, "disagree": 0}}, "all methods": {"on_each_member's_sign": {"agree": 2, "disagree": 0}, "on_each_pair's_order": {"agree": 1, "disagree": 0}}, "HSE06-D3(BJ) against r²SCAN+rVV10": {"on_each_member's_sign": {"agree": 2, "disagree": 0}, "on_each_pair's_order": {"agree": 1, "disagree": 0}, "mean_difference": 0.05, "mean_absolute_difference_as_percent_of_the_mean_size": 2.1, "mean_absolute_difference_in_changes_between_members_as_percent_of_their_mean_size": 20.0}, "rev-vdW-DF2 against r²SCAN+rVV10": {"on_each_member's_sign": {"agree": 2, "disagree": 0}, "on_each_pair's_order": {"agree": 1, "disagree": 0}, "mean_difference": -0.325, "mean_absolute_difference_as_percent_of_the_mean_size": 13.4, "mean_absolute_difference_in_changes_between_members_as_percent_of_their_mean_size": 2.5}, "RPBE against r²SCAN+rVV10": {"on_each_member's_sign": {"agree": 2, "disagree": 0}, "on_each_pair's_order": {"agree": 1, "disagree": 0}, "mean_difference": 0.555, "mean_absolute_difference_as_percent_of_the_mean_size": 22.8, "mean_absolute_difference_in_changes_between_members_as_percent_of_their_mean_size": 7.5}}}, {"quantity": "the largest rise on the whole way from the reactants to the products, any desorption included, in eV", "methods_and_checks": ["Plane-wave PAW DFT on slabs in VASP 6.6.1, with no zero-point terms. A learned potential proposed the structures, r²SCAN+rVV10 converged them, and any other method is a single point on those. Where 17 saddles from the same search were set against experiments, mostly for small molecules on silicon and metals, r²SCAN+rVV10's energy from the gas was off by 0.38 eV on average (70% of their mean size), and too low in 16. Against seven measured activation energies of eliminations from silanes, halodisilanes and germanes in the gas, r²SCAN+rVV10 with zero-point terms was off by 0.18 eV on average (8%), and missed our mark on the changes between like reactions (0.28 eV off, or about 100% of their mean size). On those molecules ωB97M-V (7%) and CCSD(T) (5%) met our marks. The highest step of one atom's removal didn't predict the measured activation energies of eight whole etches of Si and SiO₂, and missed our mark. Three of those, all by halogens or their atoms, had a stage for which no path to a stable product was found, and the other five were off by 0.8 eV on average (about 80%). These checks, and any counts of repeated searches, are from calculations in our DFT code, another code. The quickest 26 of 28 steps that were searched afresh in both codes had the same sort of outcome, though in one a search found only a part of the path. Their r²SCAN+rVV10 barriers and other energies differed by a mean 0.018 eV (under 2%), and by at most 0.05 eV but for two reaction energies (0.13 and 0.28 eV), whose searches probably found different products. The other 2 weren't compared. RPBE has no dispersion term, so can put a state that dispersion binds, as it does a large adsorbed molecule, far too high. The methods' agreement is therefore also counted without it."], "members": [{"member": "Ge(100)-(2×1), with one I on each dimer atom; site 1; (*Ge)₂(*GeI)GeI; bond to *GeI (a dimer bond)", "r²SCAN+rVV10": 2.23, "HSE06-D3(BJ)": 2.32, "rev-vdW-DF2": 1.9, "RPBE": 2.77}, {"member": "Si(100)-(2×1), with one I on each dimer atom; site 1; (*Si)₂(*SiI)SiI; bond to *SiI (a dimer bond)", "note": "Its own record lists a doubt. Its layer is crowded, and the value includes that strain or its relief.", "r²SCAN+rVV10": 2.63, "HSE06-D3(BJ)": 2.64, "rev-vdW-DF2": 2.31, "RPBE": 3.2}], "agreement": {"margin": 0.03, "all methods but RPBE": {"on_each_member's_sign": {"agree": 2, "disagree": 0}, "on_each_pair's_order": {"agree": 1, "disagree": 0}}, "all methods": {"on_each_member's_sign": {"agree": 2, "disagree": 0}, "on_each_pair's_order": {"agree": 1, "disagree": 0}}, "HSE06-D3(BJ) against r²SCAN+rVV10": {"on_each_member's_sign": {"agree": 2, "disagree": 0}, "on_each_pair's_order": {"agree": 1, "disagree": 0}, "mean_difference": 0.05, "mean_absolute_difference_as_percent_of_the_mean_size": 2.1, "mean_absolute_difference_in_changes_between_members_as_percent_of_their_mean_size": 20.0}, "rev-vdW-DF2 against r²SCAN+rVV10": {"on_each_member's_sign": {"agree": 2, "disagree": 0}, "on_each_pair's_order": {"agree": 1, "disagree": 0}, "mean_difference": -0.325, "mean_absolute_difference_as_percent_of_the_mean_size": 13.4, "mean_absolute_difference_in_changes_between_members_as_percent_of_their_mean_size": 2.5}, "RPBE against r²SCAN+rVV10": {"on_each_member's_sign": {"agree": 2, "disagree": 0}, "on_each_pair's_order": {"agree": 1, "disagree": 0}, "mean_difference": 0.555, "mean_absolute_difference_as_percent_of_the_mean_size": 22.8, "mean_absolute_difference_in_changes_between_members_as_percent_of_their_mean_size": 7.5}}}, {"quantity": "the saddle's energy from the gas, in eV", "methods_and_checks": ["Plane-wave PAW DFT on slabs in VASP 6.6.1, with no zero-point terms. A learned potential proposed the structures, r²SCAN+rVV10 converged them, and any other method is a single point on those. Where 17 saddles from the same search were set against experiments, mostly for small molecules on silicon and metals, r²SCAN+rVV10's energy from the gas was off by 0.38 eV on average (70% of their mean size), and too low in 16. Against seven measured activation energies of eliminations from silanes, halodisilanes and germanes in the gas, r²SCAN+rVV10 with zero-point terms was off by 0.18 eV on average (8%), and missed our mark on the changes between like reactions (0.28 eV off, or about 100% of their mean size). On those molecules ωB97M-V (7%) and CCSD(T) (5%) met our marks. The highest step of one atom's removal didn't predict the measured activation energies of eight whole etches of Si and SiO₂, and missed our mark. Three of those, all by halogens or their atoms, had a stage for which no path to a stable product was found, and the other five were off by 0.8 eV on average (about 80%). These checks, and any counts of repeated searches, are from calculations in our DFT code, another code. The quickest 26 of 28 steps that were searched afresh in both codes had the same sort of outcome, though in one a search found only a part of the path. Their r²SCAN+rVV10 barriers and other energies differed by a mean 0.018 eV (under 2%), and by at most 0.05 eV but for two reaction energies (0.13 and 0.28 eV), whose searches probably found different products. The other 2 weren't compared. RPBE has no dispersion term, so can put a state that dispersion binds, as it does a large adsorbed molecule, far too high. The methods' agreement is therefore also counted without it."], "members": [{"member": "Ge(100)-(2×1), with one I on each dimer atom; site 1; (*Ge)₂(*GeI)GeI; bond to *GeI (a dimer bond)", "r²SCAN+rVV10": 2.03, "HSE06-D3(BJ)": 2.08, "rev-vdW-DF2": 1.72, "RPBE": 2.78}, {"member": "Si(100)-(2×1), with one I on each dimer atom; site 1; (*Si)₂(*SiI)SiI; bond to *SiI (a dimer bond)", "note": "Its own record lists a doubt. Its layer is crowded, and the value includes that strain or its relief.", "r²SCAN+rVV10": 2.41, "HSE06-D3(BJ)": 2.4, "rev-vdW-DF2": 2.1, "RPBE": 3.19}], "agreement": {"margin": 0.03, "all methods but RPBE": {"on_each_member's_sign": {"agree": 2, "disagree": 0}, "on_each_pair's_order": {"agree": 1, "disagree": 0}}, "all methods": {"on_each_member's_sign": {"agree": 2, "disagree": 0}, "on_each_pair's_order": {"agree": 1, "disagree": 0}}, "HSE06-D3(BJ) against r²SCAN+rVV10": {"on_each_member's_sign": {"agree": 2, "disagree": 0}, "on_each_pair's_order": {"agree": 1, "disagree": 0}, "mean_difference": 0.02, "mean_absolute_difference_as_percent_of_the_mean_size": 1.4, "mean_absolute_difference_in_changes_between_members_as_percent_of_their_mean_size": 15.8}, "rev-vdW-DF2 against r²SCAN+rVV10": {"on_each_member's_sign": {"agree": 2, "disagree": 0}, "on_each_pair's_order": {"agree": 1, "disagree": 0}, "mean_difference": -0.31, "mean_absolute_difference_as_percent_of_the_mean_size": 14.0, "mean_absolute_difference_in_changes_between_members_as_percent_of_their_mean_size": 0.0}, "RPBE against r²SCAN+rVV10": {"on_each_member's_sign": {"agree": 2, "disagree": 0}, "on_each_pair's_order": {"agree": 1, "disagree": 0}, "mean_difference": 0.765, "mean_absolute_difference_as_percent_of_the_mean_size": 34.5, "mean_absolute_difference_in_changes_between_members_as_percent_of_their_mean_size": 7.9}}}, {"quantity": "the adsorption energy, in eV", "methods_and_checks": ["Plane-wave PAW DFT on slabs in VASP 6.6.1, with no zero-point terms. A learned potential proposed the structures, r²SCAN+rVV10 converged them, and any other method is a single point on those. Where 17 saddles from the same search were set against experiments, mostly for small molecules on silicon and metals, r²SCAN+rVV10's energy from the gas was off by 0.38 eV on average (70% of their mean size), and too low in 16. Against seven measured activation energies of eliminations from silanes, halodisilanes and germanes in the gas, r²SCAN+rVV10 with zero-point terms was off by 0.18 eV on average (8%), and missed our mark on the changes between like reactions (0.28 eV off, or about 100% of their mean size). On those molecules ωB97M-V (7%) and CCSD(T) (5%) met our marks. The highest step of one atom's removal didn't predict the measured activation energies of eight whole etches of Si and SiO₂, and missed our mark. Three of those, all by halogens or their atoms, had a stage for which no path to a stable product was found, and the other five were off by 0.8 eV on average (about 80%). These checks, and any counts of repeated searches, are from calculations in our DFT code, another code. The quickest 26 of 28 steps that were searched afresh in both codes had the same sort of outcome, though in one a search found only a part of the path. Their r²SCAN+rVV10 barriers and other energies differed by a mean 0.018 eV (under 2%), and by at most 0.05 eV but for two reaction energies (0.13 and 0.28 eV), whose searches probably found different products. The other 2 weren't compared. RPBE has no dispersion term, so can put a state that dispersion binds, as it does a large adsorbed molecule, far too high. The methods' agreement is therefore also counted without it."], "members": [{"member": "Ge(100)-(2×1), with one I on each dimer atom; site 1; (*Ge)₂(*GeI)GeI; bond to *GeI (a dimer bond)", "r²SCAN+rVV10": -0.21, "HSE06-D3(BJ)": -0.24, "rev-vdW-DF2": -0.18, "RPBE": 0.01}, {"member": "Si(100)-(2×1), with one I on each dimer atom; site 1; (*Si)₂(*SiI)SiI; bond to *SiI (a dimer bond)", "note": "Its own record lists a doubt. Its layer is crowded, and the value includes that strain or its relief.", "r²SCAN+rVV10": -0.22, "HSE06-D3(BJ)": -0.24, "rev-vdW-DF2": -0.21, "RPBE": 0.0}], "agreement": {"margin": 0.03, "all methods but RPBE": {"on_each_member's_sign": {"agree": 2, "disagree": 0}, "on_each_pair's_order": {"agree": 0, "disagree": 0, "too_close_to_tell": 1}}, "all methods": {"on_each_member's_sign": {"agree": 0, "disagree": 0, "too_close_to_tell": 2}, "on_each_pair's_order": {"agree": 0, "disagree": 0, "too_close_to_tell": 1}}, "HSE06-D3(BJ) against r²SCAN+rVV10": {"on_each_member's_sign": {"agree": 2, "disagree": 0}, "on_each_pair's_order": {"agree": 0, "disagree": 0, "too_close_to_tell": 1}, "mean_difference": -0.025, "mean_absolute_difference_as_percent_of_the_mean_size": 11.6, "mean_absolute_difference_in_changes_between_members_as_percent_of_their_mean_size": null}, "rev-vdW-DF2 against r²SCAN+rVV10": {"on_each_member's_sign": {"agree": 2, "disagree": 0}, "on_each_pair's_order": {"agree": 0, "disagree": 0, "too_close_to_tell": 1}, "mean_difference": 0.02, "mean_absolute_difference_as_percent_of_the_mean_size": 9.3, "mean_absolute_difference_in_changes_between_members_as_percent_of_their_mean_size": null}, "RPBE against r²SCAN+rVV10": {"on_each_member's_sign": {"agree": 0, "disagree": 0, "too_close_to_tell": 2}, "on_each_pair's_order": {"agree": 0, "disagree": 0, "too_close_to_tell": 1}, "mean_difference": 0.22, "mean_absolute_difference_as_percent_of_the_mean_size": 102.3, "mean_absolute_difference_in_changes_between_members_as_percent_of_their_mean_size": null}}}, {"quantity": "the reaction energy, in eV", "methods_and_checks": ["Plane-wave PAW DFT on slabs in VASP 6.6.1, with no zero-point terms. A learned potential proposed the structures, r²SCAN+rVV10 converged them, and any other method is a single point on those. Where 17 saddles from the same search were set against experiments, mostly for small molecules on silicon and metals, r²SCAN+rVV10's energy from the gas was off by 0.38 eV on average (70% of their mean size), and too low in 16. Against seven measured activation energies of eliminations from silanes, halodisilanes and germanes in the gas, r²SCAN+rVV10 with zero-point terms was off by 0.18 eV on average (8%), and missed our mark on the changes between like reactions (0.28 eV off, or about 100% of their mean size). On those molecules ωB97M-V (7%) and CCSD(T) (5%) met our marks. The highest step of one atom's removal didn't predict the measured activation energies of eight whole etches of Si and SiO₂, and missed our mark. Three of those, all by halogens or their atoms, had a stage for which no path to a stable product was found, and the other five were off by 0.8 eV on average (about 80%). These checks, and any counts of repeated searches, are from calculations in our DFT code, another code. The quickest 26 of 28 steps that were searched afresh in both codes had the same sort of outcome, though in one a search found only a part of the path. Their r²SCAN+rVV10 barriers and other energies differed by a mean 0.018 eV (under 2%), and by at most 0.05 eV but for two reaction energies (0.13 and 0.28 eV), whose searches probably found different products. The other 2 weren't compared. RPBE has no dispersion term, so can put a state that dispersion binds, as it does a large adsorbed molecule, far too high. The methods' agreement is therefore also counted without it."], "members": [{"member": "Ge(100)-(2×1), with one I on each dimer atom; site 1; (*Ge)₂(*GeI)GeI; bond to *GeI (a dimer bond)", "note": "It's to the lowest product found. The path's own is +1.04 eV in r²SCAN+rVV10. ", "r²SCAN+rVV10": 0.6, "HSE06-D3(BJ)": 0.52, "rev-vdW-DF2": 0.53, "RPBE": 1.55}, {"member": "Si(100)-(2×1), with one I on each dimer atom; site 1; (*Si)₂(*SiI)SiI; bond to *SiI (a dimer bond)", "note": "Its own record lists a doubt. Its layer is crowded, and the value includes that strain or its relief. It's to the lowest product found. The path's own is +1.15 eV in r²SCAN+rVV10. ", "r²SCAN+rVV10": 0.76, "HSE06-D3(BJ)": 0.65, "rev-vdW-DF2": 0.66, "RPBE": 1.55}], "agreement": {"margin": 0.03, "all methods but RPBE": {"on_each_member's_sign": {"agree": 2, "disagree": 0}, "on_each_pair's_order": {"agree": 1, "disagree": 0}}, "all methods": {"on_each_member's_sign": {"agree": 2, "disagree": 0}, "on_each_pair's_order": {"agree": 0, "disagree": 0, "too_close_to_tell": 1}}, "HSE06-D3(BJ) against r²SCAN+rVV10": {"on_each_member's_sign": {"agree": 2, "disagree": 0}, "on_each_pair's_order": {"agree": 1, "disagree": 0}, "mean_difference": -0.095, "mean_absolute_difference_as_percent_of_the_mean_size": 14.0, "mean_absolute_difference_in_changes_between_members_as_percent_of_their_mean_size": 18.8}, "rev-vdW-DF2 against r²SCAN+rVV10": {"on_each_member's_sign": {"agree": 2, "disagree": 0}, "on_each_pair's_order": {"agree": 1, "disagree": 0}, "mean_difference": -0.085, "mean_absolute_difference_as_percent_of_the_mean_size": 12.5, "mean_absolute_difference_in_changes_between_members_as_percent_of_their_mean_size": 18.8}, "RPBE against r²SCAN+rVV10": {"on_each_member's_sign": {"agree": 2, "disagree": 0}, "on_each_pair's_order": {"agree": 0, "disagree": 0, "too_close_to_tell": 1}, "mean_difference": 0.87, "mean_absolute_difference_as_percent_of_the_mean_size": 127.9, "mean_absolute_difference_in_changes_between_members_as_percent_of_their_mean_size": 100.0}}}]}